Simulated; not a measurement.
{"formula": "MgZr2Co3", "space_group": "P4/mmm", "property": "magnetic moments under pressure", "method": {"name": "r²SCAN, from cells of slightly less and more volume with the shape and atoms relaxed, at 0 K", "program": "dft", "known_error": "In our tests of r²SCAN on three strongly magnetic metals, the net moment's fall with pressure was within 12% of the measured one in two of them, but three times too small in YFe₂, and in 29 crystals whose d ln m/d ln V was 1 or more, another meta-GGA found no magnetic order in half, and typically differed by a factor of two in the rest."}, "notes": ["The remaining notes are on the crystal's structure and ground state.", "r²SCAN puts the magnetic metals Cr, Fe and Co too low in energy beside many of their compounds, so one that has been made can seem unstable, most of all where that element is among its competing phases.", "r²SCAN can give a metal moments that are too large, or that the real one lacks, and can choose the wrong order."], "values": {"log_moment_slope_with_log_volume": 1.12, "hydrostatic_bulk_modulus_GPa": 104}, "structure": {"cell": {"a": 3.187, "c": 9.389}, "sites": [["Mg", "1a", 0, 0, 0], ["Zr", "2g", 0, 0, 0.3251], ["Co", "1d", 0.5, 0.5, 0.5], ["Co", "2h", 0.5, 0.5, 0.1711]], "relaxed_in": "r²SCAN", "starting_structure": "a calculated one from the Alexandria database"}, "ground_state": {"method": "r²SCAN", "program": "dft", "energy_above_hull_meV_per_atom": 57, "magnetic_order": "antiferromagnetic"}, "notes_on_the_results": {"notes": ["With 2% less and more volume (steps of 0.02 in ln V), and the shape and atoms relaxed, in the same magnetic order, the pressure changes by +2.16 and −1.99 GPa, which is a bulk modulus of 104 GPa. Each 1% of volume changes a by 0.32% and c by 0.35%.", "The integral of the spin density's size, which is 0.88 μB per atom, changes by −2.28% when squeezed and by +2.19% when stretched, so d ln m/d ln V is 1.12."]}, "run_times": {"this_property": ["r²SCAN relaxation in a fixed cell, 5 runs (12 atoms, 484 k-points, spin-polarised): from 11 s (2 steps) to 29 s (4 steps) on 16 vCPUs, summing to 1.7 min."]}}